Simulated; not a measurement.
{"formula": "Sr12Zn2Co6O25", "space_group": "C2/m", "property": "altermagnetism and spin splitting", "method": {"name": "r²SCAN+U (U = 2.3 eV on Co)", "program": "dft", "known_error": "Its classing of a given order agreed with a second analysis for all 137 antiferromagnets in our tests, so it is as sure as the calculated order and structure."}, "notes": ["The remaining notes are on the crystal's structure and ground state.", "In our tests on oxides, the gap in r²SCAN with a U missed measured ones by 0.5 eV on average, and was about as often too wide as too narrow.", "r²SCAN+U can choose the wrong magnetic order, or give one to a crystal that really has none."], "structure": {"cell": {"a": 10.941, "b": 10.942, "c": 10.344, "beta": 105.55}, "sites": [["Sr", "4g", 0, 0.241, 0], ["Sr", "4i", 0.1624, 0, 0.6387], ["Sr", "4i", 0.2408, 0, -0.001], ["Sr", "4i", 0.3436, 0, 0.3609], ["Sr", "8j", 0.0904, 0.2528, 0.3589], ["Zn", "4i", 0.4481, 0, 0.7989], ["Co", "4i", 0.0502, 0, 0.1945], ["Co", "8j", 0.1976, 0.2506, 0.7957], ["O", "2a", 0, 0, 0], ["O", "4i", 0.0949, 0, 0.3798], ["O", "4i", 0.4005, 0, 0.6044], ["O", "8j", 0.0844, 0.1301, 0.8165], ["O", "8j", 0.0904, 0.368, 0.8363], ["O", "8j", 0.1531, 0.2459, 0.6062], ["O", "8j", 0.1729, 0.3688, 0.1652], ["O", "8j", 0.1768, 0.1309, 0.1842]], "relaxed_in": "r²SCAN+U (U = 2.3 eV on Co)", "starting_structure": "a calculated one from the Materials Project"}, "values": {"is_altermagnet": false, "largest_spin_moment_within_a_sphere_μB": 2.78, "best_other_order_less_best_altermagnet_meV_per_magnetic_atom": -67}, "ground_state": {"method": "r²SCAN+U", "program": "dft", "energy_above_hull_meV_per_atom": 27, "magnetic_order": "antiferromagnetic"}, "notes_on_the_results": {"notes": ["In the calculated order, spins are opposed in all of the Co1–Co1 pairs at 3.88 Å and in all of the Co2–Co2 pairs at 4.07 Å. An element's sites are numbered as they come in the structure. The real crystal's pattern can be another.", "It isn't an altermagnet, since an inversion takes one spin's atoms to the other's, which makes the two spins' bands the same at every k-point. Of the orders that were searched, the best altermagnet lies 67 meV per Co higher. That compares the best order of each sort on the structure and k-points of the search's rougher runs, and so leaves out what each gains by relaxing."]}}